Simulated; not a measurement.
{"formula": "DyCrO4", "space_group": "I4_122", "property": "phonon spectrum", "method": {"name": "harmonic phonons by finite displacements in r²SCAN+U", "program": "Our DFT code for the forces and phonopy 4.13 for the dynamical matrices, with our own scripts for the force constants, their interpolation and the sums", "known_error": "In our tests of r²SCAN on magnetic insulators, mostly with a U, the highest optical frequency at Γ, without any longitudinal shift, was typically 1% from the measured one and at worst 35% (17 crystals), and the entropy, which lacks the spins' part, up to 22% too low (4). Those tests had phonopy's usual interpolation, and not this one, which hasn't been tested against measurement. It's least sure for the softest sound waves, which it can make too stiff or too soft, and so for the displacements, above all in layers, chains or molecules."}, "notes": ["The force constants are from frozen waves at 5 distinct wavevectors, on a superlattice that is at least 11 Å across.", "Its magnetic state has less symmetry than its space group, as has any distortion that comes with it, which can split modes, and where it makes two kinds of one named point, the softer is listed.", "The LO–TO splitting is from Born charges and ε∞ found by perturbation theory in our DFT code with PBEsol+U, on the crystal as relaxed in PBEsol+U, with a U of 2.8 eV on Cr, so the longitudinal modes and the highest frequency are less sure than the rest.", "The sums over the modes are given whether or not the crystal survives to each temperature, and leave out anharmonicity, thermal expansion and the spins' part.", "The sums also lack the part of the 4f electrons that are held in the core.", "An instability between the calculated wavevectors could be missed, as could a weak one to a uniform strain.", "The Debye temperature is that of a Debye spectrum with the same mean frequency, and can lie far from the usual one, which rests on the sound waves.", "Wavevectors q are in the reciprocal axes of the conventional cell.", "Our tests of these vibrations against measurement had no crystal with a partly filled 4f shell in the core.", "The remaining notes are on the crystal's structure and ground state.", "Dy is calculated as trivalent, with its 4f electrons held in the core, so their moment and levels are left out. Its PAW file is pslibrary's, regenerated with an added f projector that was set by agreement with VASP.", "r²SCAN+U can choose the wrong magnetic order, or give one to a crystal that really has none.", "With a U, an order of the d orbitals can distort a crystal far more than it really does."], "caution": "Some of these results are doubtful; see the notes after them.", "structure": {"cell": {"a": 7.106, "c": 6.232}, "sites": [["Dy", "4a", 0, 0, 0], ["Cr", "4b", 0, 0, 0.5], ["O", "16g", 0.005, 0.6829, 0.9243]], "relaxed_in": "r²SCAN+U (U = 1 eV on Cr)", "starting_structure": "a measured one from the Crystallography Open Database"}, "values": {"has_imaginary_modes": false, "highest_frequency_cm-1": 944, "optical_frequencies_at_gamma_cm-1": [88, 112, 112, 124, 157, 157, 179, 179, 180, 198, 244, 250, 250, 262, 274, 274, 302, 302, 322, 381, 386, 386, 403, 433, 446, 763, 763, 797, 798, 817, 859, 859, 900], "frequencies_at_zone_boundary_cm-1": {"q = (0, 0, 1)": [48, 52, 99, 99, 112, 130, 163, 165, 181, 181, 186, 187, 234, 234, 262, 264, 269, 272, 272, 279, 282, 305, 365, 377, 404, 405, 423, 423, 730, 808, 816, 816, 828, 886, 886, 887], "q = (1/2, 0, 1/2)": [69, 96, 106, 116, 123, 136, 138, 161, 168, 168, 190, 194, 230, 248, 252, 256, 270, 279, 292, 297, 321, 324, 346, 359, 385, 406, 423, 462, 754, 775, 800, 805, 837, 840, 881, 944], "q = (1/2, 1/2, 0)": [81, 82, 109, 110, 129, 138, 151, 156, 168, 169, 182, 185, 217, 220, 242, 259, 268, 270, 286, 299, 326, 340, 342, 343, 415, 426, 426, 429, 763, 804, 811, 811, 820, 862, 870, 921]}, "dispersion_cm-1": {"(ζ, 0, 0)": {"ζ = 0": [0, 0, 0, 88, 112, 114, 124, 157, 157, 179, 180, 198, 212, 244, 250, 250, 261, 274, 289, 302, 302, 322, 381, 386, 388, 403, 433, 446, 763, 797, 798, 817, 820, 859, 891, 900], "ζ = 1/2*": [39, 66, 104, 115, 124, 126, 135, 156, 172, 173, 180, 196, 211, 239, 247, 254, 260, 272, 281, 297, 306, 338, 339, 379, 401, 416, 431, 432, 756, 799, 810, 816, 827, 859, 875, 915], "ζ = 1": [48, 52, 99, 99, 112, 130, 163, 165, 181, 181, 186, 187, 234, 234, 262, 264, 269, 272, 272, 279, 282, 305, 365, 377, 404, 405, 423, 423, 730, 808, 816, 816, 828, 886, 886, 887]}, "(ζ, ζ, 0)": {"ζ = 0": [0, 0, 0, 88, 112, 114, 124, 157, 157, 179, 180, 198, 212, 244, 250, 250, 261, 274, 289, 302, 302, 322, 381, 386, 388, 403, 433, 446, 763, 797, 798, 817, 820, 859, 891, 900], "ζ = 1/4*": [48, 59, 84, 108, 114, 120, 128, 159, 165, 176, 177, 204, 204, 240, 245, 252, 259, 283, 285, 305, 307, 320, 364, 372, 395, 417, 431, 441, 763, 796, 801, 813, 836, 861, 865, 917], "ζ = 1/2": [81, 82, 109, 110, 129, 138, 151, 156, 168, 169, 182, 185, 217, 220, 242, 259, 268, 270, 286, 299, 326, 340, 342, 343, 415, 426, 426, 429, 763, 804, 811, 811, 820, 862, 870, 921]}, "(0, 0, ζ)": {"ζ = 0": [0, 0, 0, 88, 112, 112, 124, 157, 157, 179, 179, 181, 244, 250, 250, 261, 274, 274, 296, 302, 302, 322, 381, 386, 386, 420, 433, 446, 763, 763, 797, 817, 859, 859, 897, 900], "ζ = 1/2*": [69, 70, 91, 95, 113, 141, 144, 146, 161, 189, 192, 200, 219, 252, 256, 258, 262, 290, 301, 301, 314, 322, 340, 355, 370, 411, 422, 468, 753, 781, 785, 831, 832, 851, 868, 944], "ζ = 1": [48, 52, 99, 99, 112, 130, 163, 165, 181, 181, 186, 187, 234, 234, 262, 264, 269, 272, 272, 279, 282, 305, 365, 377, 404, 405, 423, 423, 730, 808, 816, 816, 828, 886, 886, 887]}}, "density_of_states": {"bin_width_cm-1": 50, "percent_of_modes": [1, 5, 14, 14, 7, 15, 7, 6, 8, 1, 0, 0, 0, 0, 0, 7, 8, 5, 3]}, "mean_frequency_cm-1": 372, "mean_frequency_by_element_cm-1": {"Dy": 133, "Cr": 404, "O": 425}, "debye_temperature_of_the_mean_frequency_K": 715, "widest_gap_cm-1": 261, "branch_groups": [{"branches": 28, "range_cm-1": [0, 469], "kinetic_energy_percent": {"O": 63, "Dy": 21, "Cr": 16}}, {"branches": 8, "range_cm-1": [730, 944], "kinetic_energy_percent": {"O": 80, "Cr": 20}}], "zero_point_energy_meV_per_atom": 69.3, "vibrational_free_energy_meV_per_atom": {"50 K": 69, "100 K": 67, "200 K": 57, "298 K": 40, "600 K": -49, "1000 K": -222}, "vibrational_entropy_J_per_K_mol_atoms": {"50 K": 1.3, "100 K": 5.3, "200 K": 13.7, "298 K": 20.5, "600 K": 35.2, "1000 K": 47.2}, "isochoric_heat_capacity_J_per_K_mol_atoms": {"50 K": 3.1, "100 K": 8.7, "200 K": 15.4, "298 K": 18.8, "600 K": 22.8, "1000 K": 24.1}, "isochoric_specific_heat_at_298_K_J_per_g_K": 0.404, "mean_on_site_force_constant_N_per_m": {"Dy": 207, "Cr": 734, "O": 233}, "rms_displacement_along_one_axis_at_298_K_Å": {"Dy": 0.068, "Cr": 0.066, "O": 0.095}, "rms_displacement_along_one_axis_at_0_K_Å": {"Dy": 0.031, "Cr": 0.036, "O": 0.06}, "rms_displacement_by_axis_at_298_K_Å": {"Dy": {"c": 0.061, "perpendicular to c": 0.071}, "Cr": {"c": 0.057, "perpendicular to c": 0.07}, "O": {"c": 0.082, "perpendicular to c": 0.1}}}, "ground_state": {"method": "r²SCAN+U", "program": "our DFT code", "energy_above_hull_meV_per_atom": 0, "magnetic_order_without_4f_moments": "ferromagnetic"}, "notes_on_the_results": {"notes": ["For the interpolation, each force constant, apart from the dipoles' part, which is summed by Ewald's method, is shared among its pair's periodic images, with weights that fall as the seventh power of their distance, and the shares are then adjusted to meet Born and Huang's conditions of rotational invariance and zero stress. That leaves the modes at the superlattice's own wavevectors as they were calculated.", "The optical frequencies at Γ are without the shift of the longitudinal modes, which takes none above the highest.", "The zone's boundary is listed only where a wave doubles the cell. The softest mode there has 65% of its kinetic energy on Dy, 18% on Cr and 18% on O, and moves the atoms mostly perpendicular to c.", "The forces are those of its calculated ferromagnetic order at 0 K.", "Its d or f orbitals are ordered, and how its modes split depends on which of their states the search found.", "The dispersion's lines are in the reciprocal axes of the conventional cell, and run from Γ up to the wave that doubles the primitive cell. A point with * is interpolated, which is least sure for the lowest branches, and can make a real mode imaginary, or an imaginary one real. At ζ = 0 the longitudinal modes have their shift for that direction. The moments make some equivalent directions unlike. Each line is only one of those, and its indices don't say which.", "The remaining notes are on the crystal's structure and ground state.", "The crystal's structure is within 0.1 Å of space group I4_1/amd.", "The crystal's relaxation began in space group Imma with 12 atoms in the primitive cell, and didn't keep that symmetry.", "In our tests on oxides of tetravalent or pentavalent Cr, so narrow a gap in r²SCAN with a U was typically a quarter of HSE06's. So it may be several times too narrow, though the only one that we could set against measurement was too wide."]}, "run_times": {"this_property": ["Our DFT code, r²SCAN+U single point, 85 runs (spin-polarised): from 21 s (12 atoms, 360 k-points) to 1.9 min (24 atoms, 180 k-points) on 16 vCPUs, summing to 1.8 h.", "Our DFT code, PBEsol+U single point, 5 runs (12 atoms, spin-polarised): from 8 s (32 k-points, light settings) to 52 s (256 k-points) on 4 vCPUs (Intel Xeon), summing to 1.8 min.", "Our DFT code, PBEsol+U search for the lowest filling of the orbitals, 2 runs (12 atoms, 16 k-points, spin-polarised, light settings): 6 to 48 s each on 4 vCPUs (Intel Xeon).", "Our DFT code, PBEsol+U relaxation, 2 runs (12 atoms, spin-polarised): 28 s (256 k-points, 2 steps) and 51 s (108 k-points, 7 steps) on 16 vCPUs (AMD EPYC).", "Our DFT code, PBEsol+U single point with band energies, 2 runs (12 atoms, 256 k-points, spin-polarised): 18 s (bands at 65 k-points) and 27 s (bands at 160 k-points) on 16 vCPUs (AMD EPYC).", "Our DFT code, PBEsol+U DFPT permittivity and Born charges with their ground state (12 atoms, 256 k-points, 256-point k-mesh for the field's response in a reduced basis, 1,152-point k-mesh for the sum of the electric susceptibility, spin-polarised): 6.1 min on 16 vCPUs (AMD EPYC).", "phonopy, phonon spectrum and thermal properties from given force constants (12 atoms): 17 s on 4 vCPUs (Intel Xeon).", "phonopy, phonon spectrum and thermal properties from given force constants (12 atoms): 48 s on 1 vCPU (Intel Xeon).", "phonopy, phonon density of states from given force constants (12 atoms): 21 s on 1 vCPU (Intel Xeon).", "phonopy, phonon dispersion from given force constants (12 atoms): 1 s on 1 vCPU (Intel Xeon).", "Together these used 32 vCPU-hours."]}}